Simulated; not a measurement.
{"property": "capture of carriers at a defect's level", "host": "α-Al₂O₃", "formula": "Al2O3", "space_group": "R-3c", "defect": "an interstitial Co", "symbol": "Co_i", "level": "(0/-1)", "series": ["Capture at the levels of Co_i in α-Al₂O₃", "Capture at the (0/-1) level of Co_i in α-Al₂O₃, alone and with a neighbouring defect", "Capture at the (0/-1) level of interstitials in α-Al₂O₃", "Capture at the (0/-1) level of interstitial Co, in several hosts"], "method": "Every value is calculated by DFT, and not measured, in our plane-wave PAW DFT code. Each is under its method's name: the screened hybrid HSE06; DD-r²SCAN, which is r²SCAN with a share of 1/ε∞ = 0.322 of unscreened exact exchange; the middle-range hybrid HISS; or plain r²SCAN, whose gap is too narrow. The cell has 190 sites, on r²SCAN's lattice, with one mean-value k-point and smooth cutoffs centred on 510 eV (HSE06 and HISS) and 540 eV (DD-r²SCAN and r²SCAN). Each charge's start came from a search of many sites, shapes and spins in r²SCAN and HSE06. HSE06 relaxed those starts. To find two states that a downhill path joins, one charge's structure is then given the other charge and relaxed. Each method relaxed both states at those spins, and followed each along the line through the minima, with closed shells kept unpolarised. Lower electronic states were searched for at both minima's structures, and not at the other points. The points take a looser SCF tolerance than the default, which moved a test's energy by under 0.2 meV. Where the carrier leaves its orbital on the defect, the difference of the two curves is extended as a straight line. Levels have Kumagai and Oba's correction (Phys. Rev. B 89, 195205), and count from that method's own band edges. The ions beyond the cell are added, as a second vibration that a point charge displaces, to the relaxation energies, Huang–Rhys factors, light, barriers and cross-sections. Cross-sections follow Alkauskas, Yan and Van de Walle (Phys. Rev. B 90, 075202), on each method's anharmonic curves. All take HSE06's electron–phonon coupling with the bands within 26 meV of the edge, uncorrected for the cell's charge, and a point charge's Sommerfeld factor at HSE06's harmonic mean mass. That analysis is by our own code. There is no spin–orbit coupling, dispersion term, vibrational entropy or narrowing of the gap by vibrations.", "lab_check": {"result": "This kind missed most of the marks that were set before it was compared with measurements. Only its levels passed. The figures are HSE06's, mostly for Si, Ge and GaN, and no gate oxide or silicon nitride was checked.", "levels": "Passed in HSE06 and DD-r²SCAN, and missed in the other two. 55 of 57 were found, and missed by 0.13 eV on average (10% of the gap), and by up to 0.67. DD-r²SCAN's missed by 0.13, HISS's by 0.18 and r²SCAN's by 0.28. Differences within a host missed by 0.14 eV, which is 90% of their mean size, though those over 0.2 eV had the right sign in 93% of pairs. The only three in oxides (Ga₂O₃ and ZnO) were all about 0.4 eV too shallow (34 to 71% of their depth). HSE06's gaps of GaN and AlN are 8% too narrow, and the other hybrids' 5 to 16% too wide. Oxides' gaps may be further off.", "relaxation_energies": "Missed. 20 were too large by 0.17 eV on average (53% of the measured mean), as an offset and not a factor, and the other hybrids' were larger still. In GaN about 0.07 eV of that comes from how the measured ones are defined. Changes within a host were good to 28%, and those over 0.1 eV had the right sign in 96% of pairs. Ten phonon energies were 37% too low, largely as they leave out the ions beyond the cell.", "light": "Missed. All 16 energies were too low, by 0.45 eV on average (17%; DD-r²SCAN's missed by 12% and HISS's by 11%) and by up to 1.3 in ZnO, though changes over 0.2 eV within a host all had the right sign. Ten widths in GaN were within 11% on average, but their order was unreliable.", "cross_sections": "Missed badly. 30 of 44 got a value. The 16 that release under three times their relaxation energy were off by a median factor of 10, and by up to 10⁵. The other 14 were off by a median factor of about 6,000, and by up to 10¹⁰ or more, nearly all too low, as were all 7 at attractive centres.", "barriers": "Missed. The cross-sections' own had a value for only 11, which missed by 0.02 eV on average, or as much as their size. Of the 16 classical barriers on the curves, 8 were under 0.1 eV, and the rest were 0.12 to 2.3 eV. So a high barrier or a small cross-section here doesn't show that the real capture is slow."}, "known_error": "A random sample, of 69 levels of 25 defects, was repeated in HSE06 in a cell about twice as large, at one k-point. In gaps over 2 eV the levels moved by 0.3% of the gap on average, the relaxation energies by 1.5% of their mean and the barriers by 5% of theirs. In narrower gaps those were 1.3%, 7% and 27%, the last mostly in a few cases. Cross-sections typically moved under twofold, but at worst by over 10⁵ (in Ge). By the later, fuller set of those repeats, about one in nine distances between the minima, and one in seven Huang–Rhys factors, moved by 10% or more. Searching 26 crossings in all coordinates changed their barriers by about 20% of their mean, and lowered 5 by over 0.1 eV. In a small cell, VASP's HSE06 repeated 172 sums of the two relaxation energies to 0.3% of their mean in the wider gaps, and to 0.5% in the narrower. In one more it ended in another electronic state, and was 55% higher. A barrier that rests on an extended curve is rough. Searching 47 defects again, with three times the random moves, found a state that was over 0.1 eV lower at 5 of their 154 stable charges (3%), all in oxides.", "definitions": "Q is the mass-weighted distance along the straight line from the higher charge's minimum (x = 0) to the lower's (x = 1). A charge's relaxation energy is its energy at the other's structure above its own minimum. Its phonon energy is from the cell's curvature along Q about that minimum, and its Huang–Rhys factor counts the phonons in its relaxation. A barrier on the curves is the least classical energy at which the two states meet, with the carrier at its band's edge. Tunnelling or a crossing off the line can make a real activation energy far lower, and a repulsive centre's field adds to it. Marcus's is (released − λ)²/4λ, for the mean relaxation energy λ, where the two are within twofold. A capture is inverted if it releases more than the final charge's relaxation energy. Light's energies are vertical ones, between the level and that band's edge. They're given where they lie in the gap and both charges keep the carrier on the defect, and don't show that it glows. A width is at half height, for a Gaussian. It takes one vibration along the line for all those in the cell, and so is narrower than they would give wherever soft and stiff ones both take part. A cross-section is for direct capture by many phonons alone, into one final structure, and is the coefficient over √(3kT/m), with the density-of-states mass. It leaves out capture through excited or hydrogen-like states, other vibrations, Auger capture and light, so a real one can be far larger. The carrier is taken to be in its band, though many oxides trap holes by themselves. A host's atom between the sites, with an empty site beside it, has sometimes just swung aside by about 1 Å, with its bonds whole. A small v is a vacancy.", "notes_with_values_in_HSE06_unless_they_name_another_method": ["Some of these results are doubtful; see the notes after them."], "band_gap_eV": {"HSE06": 8.11, "DD-r²SCAN": 10.15, "HISS": 9.45, "r²SCAN": 7.15}, "level_above_valence_band_eV": {"HSE06": 7.2, "DD-r²SCAN": 8.88, "HISS": 8.19, "r²SCAN": 6.11}, "distance_between_the_minima_u½Å": {"HSE06": 6.34, "DD-r²SCAN": 7.51, "HISS": 6.83, "r²SCAN": 5.83}, "longest_move_of_an_atom_Å": {"HSE06": 0.64, "DD-r²SCAN": 0.75, "HISS": 0.7, "r²SCAN": 0.57}, "part_of_each_relaxation_energy_from_ions_beyond_the_cell_eV": 0.39, "states": [{"charge": 0, "net_spin_μB": 1, "structure_in_HSE06": "One Co lies between the sites, with 5 O at 1.91 to 2.37 Å and 3 Al at 2.07 to 2.38 Å.", "relaxation_energy_eV": {"HSE06": 1.87, "DD-r²SCAN": 2.1, "HISS": 2.0, "r²SCAN": 1.8}, "phonon_energy_meV": {"HSE06": 30, "DD-r²SCAN": 37, "HISS": 33, "r²SCAN": 30}, "Huang_Rhys_factor": {"HSE06": 52.0, "DD-r²SCAN": 50.0, "HISS": 53.0, "r²SCAN": 50.0}}, {"charge": -1, "net_spin_μB": 0, "structure_in_HSE06": "One Co lies between the sites, with 3 O at 1.81 to 2.24 Å and 4 Al at 2.07 to 2.34 Å. Of the host's other atoms, these have drawn apart: Al–O from 1.97 to 2.68 Å.", "relaxation_energy_eV": {"HSE06": 2.17, "DD-r²SCAN": 2.57, "HISS": 2.25, "r²SCAN": 1.98}, "phonon_energy_meV": {"HSE06": 34, "DD-r²SCAN": 38, "HISS": 35, "r²SCAN": 33}, "Huang_Rhys_factor": {"HSE06": 56.0, "DD-r²SCAN": 61.0, "HISS": 57.0, "r²SCAN": 51.0}}], "electron_capture": {"reaction": "Co_i(0) + e⁻ → Co_i(-1)", "centre": "neutral", "energy_released_eV": {"HSE06": 0.91, "DD-r²SCAN": 1.27, "HISS": 1.26, "r²SCAN": 1.04}, "Marcus's_barrier_eV": {"HSE06": 0.15, "DD-r²SCAN": 0.12, "HISS": 0.09, "r²SCAN": 0.1}, "absorbed_light_that_frees_the_carrier_eV": {"HSE06": 2.79, "DD-r²SCAN": 3.37, "HISS": 3.26, "r²SCAN": 2.84}, "doubts_on_the_cross_section": "With the coupling at Co_i(0) instead, HSE06 gives 2.3e-22 cm².", "direct_multiphonon_cross_section_at_300_K_cm²": {"HSE06": 4.4e-21, "DD-r²SCAN": "under 1e-24", "HISS": 3.5e-20, "r²SCAN": 2.2e-18}, "in_HSE06": {"coupling_eV_per_u½Å": 0.027, "coupling_taken_at": "Co_i(-1)", "Sommerfeld_factor_at_300_K": 1.0, "coefficient_at_300_K_cm³_per_s": 8.3e-14, "cross_section_cm²": {"150 K": "under 1e-24", "450 K": 3.5e-19}, "its_activation_energy_near_300_K_eV": 0.33}}, "hole_capture": {"reaction": "Co_i(-1) + h⁺ → Co_i(0)", "centre": "attractive", "energy_released_eV": {"HSE06": 7.2, "DD-r²SCAN": 8.88, "HISS": 8.19, "r²SCAN": 6.11}, "barrier_rests_on_an_extended_curve_in": "HSE06, DD-r²SCAN, HISS and r²SCAN", "barrier_on_the_curves_eV": {"HSE06": "over 2.5", "DD-r²SCAN": "over 2.5", "HISS": "over 2.5", "r²SCAN": "over 2.5"}, "Marcus's_barrier_eV": {"HSE06": "over 2.5", "DD-r²SCAN": "over 2.5", "HISS": "over 2.5", "r²SCAN": 2.35}, "emitted_light_eV": {"HSE06": 5.33, "DD-r²SCAN": 6.78, "HISS": 6.19, "r²SCAN": 4.31}, "its_width_at_0_K_eV": {"HSE06": 0.56, "DD-r²SCAN": 0.54, "HISS": 0.55, "r²SCAN": 0.57}, "doubts_on_the_cross_section": "In HSE06 the capture releases over three times its relaxation energy, where one vibration gives far too little, and other routes usually take over. An attractive centre often captures much faster through its hydrogen-like states.", "direct_multiphonon_cross_section_at_300_K_cm²": {"HSE06": "under 1e-24", "DD-r²SCAN": "under 1e-24", "HISS": "under 1e-24", "r²SCAN": "under 1e-24"}, "in_HSE06": {"coupling_eV_per_u½Å": 0.017, "coupling_taken_at": "Co_i(0)", "Sommerfeld_factor_at_300_K": 15.0}}, "agreement_between_methods": {"the_level_lies": {"in the gap's upper half": "HSE06, DD-r²SCAN, HISS and r²SCAN"}, "the_lower_barrier_on_the_curves_is": {"the electron's": "HSE06, DD-r²SCAN, HISS and r²SCAN"}, "the_electron's_capture_is": {"not inverted": "HSE06, DD-r²SCAN, HISS and r²SCAN"}, "the_hole's_capture_is": {"inverted": "HSE06, DD-r²SCAN, HISS and r²SCAN"}, "range_of_λ_among_the_hybrids_as_percent_of_its_mean": 15}, "atoms_in_HSE06": {"orbital_that_takes_the_carrier": "By Löwdin's projections at x = 0.5 and one k-point, which can make like atoms differ, it has 80% on Co1 (mostly d), and 0% on the half of the atoms that is furthest from the defect.", "bonds_and_near_distances_that_change_most_Å_from_0_to_-1": ["O2–Co1 1.964 → 2.454", "O1–Al1 2.314 → 1.837", "O6–Al3 1.987 → 2.448", "O5–Co1 2.374 → 2.811", "Al3–O3 2.260 → 2.685", "Al4–O1 1.891 → 2.232"], "columns": "atom | place at x = 0, in Å from the defect's middle | move to x = 1, in Å | moments at x = 0 and 1, in μB | Bader charges likewise", "nearest_atoms": ["Co1 | 0.00 0.00 0.00 | -0.22 -0.51 0.32 | 1.06 0.00 | -0.05 -0.72", "O1 | -1.21 -1.16 -0.91 | 0.14 0.21 -0.31 | 0.00 0.00 | -1.65 -1.65", "O2 | 1.72 0.35 -0.88 | -0.07 0.05 -0.10 | 0.01 0.00 | -1.67 -1.73", "O3 | 0.79 -1.07 1.55 | 0.10 0.17 0.18 | 0.00 0.00 | -1.68 -1.64", "Al1 | -0.20 0.64 -1.96 | 0.13 -0.16 0.16 | -0.06 0.00 | 2.48 2.57", "O4 | -1.76 0.54 1.26 | -0.08 0.12 0.07 | 0.02 0.00 | -1.71 -1.71", "Al2 | -0.09 0.46 2.27 | -0.01 0.10 0.02 | 0.00 0.00 | 2.57 2.56", "O5 | 0.81 1.83 1.27 | 0.02 0.06 0.06 | 0.02 0.00 | -1.71 -1.73", "Al3 | -0.12 -2.37 -0.06 | 0.16 -0.10 -0.21 | -0.01 0.00 | 2.57 2.46", "Al4 | -2.52 -0.98 0.43 | 0.07 -0.02 0.09 | 0.00 0.00 | 2.59 2.55", "O6 | -1.55 -2.30 1.32 | -0.15 -0.07 0.13 | 0.00 0.00 | -1.73 -1.73"]}, "curves_in_HSE06": {"columns": "x | Q in u½Å | the cell's energy in eV above its own minimum, of Co_i(0) | of Co_i(-1). Brackets mark a point that the curve leaves out, as one charge's electrons are changing their state there or before it, and a dash one that wasn't obtained.", "points": ["-0.63 | -3.97 | 2.618 | (4.474)", "-0.47 | -3.01 | 1.416 | (3.431)", "-0.33 | -2.06 | 0.619 | 2.688", "-0.21 | -1.32 | 0.235 | 2.259", "0.00 | 0.00 | 0.000 | 1.772", "0.17 | 1.06 | 0.102 | 1.536", "0.33 | 2.11 | 0.313 | 1.281", "0.50 | 3.17 | 0.535 | 0.910", "0.67 | 4.23 | 0.765 | 0.483", "0.83 | 5.28 | 1.060 | 0.138", "1.00 | 6.34 | 1.476 | 0.000", "1.17 | 7.44 | 2.109 | 0.182", "1.31 | 8.31 | (2.851) | 0.623", "1.45 | 9.22 | – | 1.420", "1.60 | 10.13 | – | 2.615"]}, "host_crystal": {"primitive_cell_Å": ["-4.7596 0.0000 0.0000", "2.3798 -4.1219 0.0000", "-2.3798 1.3740 4.3321"], "supercell_matrix": [[-2, -3, -1], [0, 2, -1], [3, 0, -1]], "nearest_image_Å": 12.7, "means_over_directions_in_r²SCAN": {"optical_permittivity": 3.1, "static_permittivity": 10.1, "mean_longitudinal_optical_phonon_meV": 108}, "masses_of_one_band_and_valley_in_HSE06": {"electron": {"density_of_states": 0.38, "harmonic_mean": 0.38}, "hole": {"density_of_states": 2.1, "harmonic_mean": 0.9}}}, "notes_on_the_results": {"notes_with_values_in_HSE06_unless_they_name_another_method": ["Co_i(0) is never the lowest charge (a negative U), by at least 0.16 eV: +1 and -1 are equal at 7.36 eV from the valence band's edge.", "At the other charge's structure Co_i(-1) has a lower electronic state than the one whose values are given: by 0.49 eV in HSE06 (net spin 2 μB), 0.96 eV in DD-r²SCAN (net spin 2 μB), 0.24 eV in HISS (net spin 2 μB) and 0.15 eV in r²SCAN (net spin 2 μB).", "In HSE06, DD-r²SCAN and HISS an atom moves by over 0.6 Å, so one straight vibration describes the change only roughly."]}, "run_times": ["HSE06 relaxation and search for lower electronic states in our DFT code, 3 runs (191 atoms): 22 to 37 s each on one H100.", "HSE06 in our DFT code: both charges' relaxations, the points of both curves, and the searches for lower electronic states (191 atoms): 188 s on one H100.", "HSE06 relaxation of the perfect supercell, and band edges in the primitive cell, in our DFT code (190 atoms): 22 s on one H200.", "HSE06 electron–phonon couplings with the band edges in our DFT code (191 atoms): 117 s on one H100.", "DD-r²SCAN in our DFT code: both charges' relaxations, the points of both curves, and the searches for lower electronic states (191 atoms): 313 s on one H100.", "DD-r²SCAN relaxation of the perfect supercell, and band edges in the primitive cell, in our DFT code (190 atoms): 14 s on one H200.", "HISS in our DFT code: both charges' relaxations, the points of both curves, and the searches for lower electronic states (191 atoms): 290 s on one H100.", "HISS relaxation of the perfect supercell, and band edges in the primitive cell, in our DFT code (190 atoms): 28 s on one H200.", "r²SCAN in our DFT code: both charges' relaxations, the points of both curves, and the searches for lower electronic states (191 atoms): 440 s on 32 vCPUs (AMD EPYC).", "r²SCAN relaxation of the perfect supercell, and band edges in the primitive cell, in our DFT code (190 atoms): 12 s on 32 vCPUs (AMD EPYC)."]}